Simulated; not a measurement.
{"formula": "ZnO", "space_group": "P6_3mc", "property": "a dopant's or impurity's charge states, levels and formation energy", "of": {"defect": "S on O's site"}, "series": ["Guests on O's site in ZnO (P6_3mc)", "S on O's site in different crystals"], "results": {"r²SCAN": {"method": {"name": "r²SCAN supercell at one k-point, searched from several starting structures in PBEsol, corrected for its size, and set against HSE06's band edges", "program": "VASP 6.6.1 for the supercells and the alignment of the band edges, and our DFT code for the host's permittivities, gap in HSE06 and competing phases, with our own scripts for the search, the relaxations and the size correction", "known_error": "As it's run here, against 16 measured levels of s and p elements on a site (12 in Si or Ge), this method was 0.09 eV off on average, or 7% of the gap (34% at worst), where guessing mid-gap is 31% off. That passed our mark. It gave no value for 2 more. The tests of the method as it's run here weren't blind: the calculation, and our rules for which values count, were refined after results on those cases had been seen, though nothing was fitted to them. Formation energies were checked only for 8 interstitial 3d metals in Si, and were 0.43 eV (16%) from measured ones on average, and mostly too low.", "formation_energies": "They are VASP's, and aren't shifted to our DFT code's, since no repeat in that code gave one. Only one of the host's elements is set by our DFT code's formation energy of the host. VASP's PAW files here are lighter, and on 247 binary compounds such files' formation energies differed from our DFT code's by 2% on average, but by up to 0.6 eV an ion in oxides."}, "values": {"stable_charges": null, "transition_levels": null, "formation_energy_with_fermi_level_at_valence_band_top_eV": null, "formation_energy_with_fermi_level_in_mid_gap_eV": null}}, "HSE06": {"method": {"name": "HSE06 supercell at one k-point, with the atoms relaxed from where r²SCAN left them after a search in PBEsol, and corrected for its size", "program": "Our DFT code, after the semilocal runs in VASP 6.6.1, with our own scripts for the search, the relaxations and the size correction", "known_error": "As it's run here, against 18 measured levels of s and p elements on a site (13 in Si or Ge), this method was 0.08 eV off on average, or 9% of the gap (36% at worst), and mostly too high, where guessing mid-gap is 32% off. That passed our mark. The tests of the method as it's run here weren't blind: the calculation, and our rules for which values count, were refined after results on those cases had been seen, though nothing was fitted to them."}, "values": {"stable_charges": null, "transition_levels": null}}, "DD-RSH-CAM": {"method": {"name": "DD-RSH-CAM supercell at one k-point, with the atoms relaxed from where r²SCAN left them after a search in PBEsol, and corrected for its size", "program": "Our DFT code, after the semilocal runs in VASP 6.6.1, with our own scripts for the search, the relaxations and the size correction", "known_error": "As it's run here, against 16 measured levels of s and p elements on a site (13 in Si or Ge), this method was 0.10 eV off on average, or 10% of the gap (42% at worst), and mostly too high, where guessing mid-gap is 31% off. That passed our mark. It gave no value for 2 more. The tests of the method as it's run here weren't blind: the calculation, and our rules for which values count, were refined after results on those cases had been seen, though nothing was fitted to them."}, "values": {"stable_charges": null, "transition_levels": null}}}, "agreement": "No functional gave this defect settled charges or levels, so there are none to compare.", "explaining_quantities": {"about": "These are for the first supercell, and the charges that came out stable, except those whose energy is only an estimate. Each functional relaxes from the last one's structure, and stops once it's predicted to gain under 8 meV more (16 in r²SCAN, after its first step), so distances may be a few hundredths of an Å off its own minimum, or still the last one's. One k-point can split bonds that should be equal, by as much as 6% for a soft centre in a narrow gap, and so a splitting of that size doesn't show a real distortion. A guest's move off its site may be false too. Orbitals are Kohn–Sham ones at the supercell's one k-point, which misses the band edges, and count from that functional's own valence-band top with no correction for the cell's charge, so they aren't transition levels. The nearest atoms needn't all be bonded.", "host_band_edges_on_r²SCAN's_structure_with_the_mean_potentials_aligned": {"r²SCAN": {"valence_band_top_eV": 0.0, "conduction_band_bottom_eV": 1.23}, "HSE06": {"valence_band_top_eV": -0.91, "conduction_band_bottom_eV": 1.63}}, "r²SCAN": {"moments_and_shares": "within VASP's atomic spheres", "nearest_atoms_of_the_replaced_atom_Å": {"Zn": [1.97, 1.97, 1.97, 1.98]}, "by_charge": {"+2": {"is_settled": false, "nearest_atoms_Å": {"O": [1.75], "Zn": [2.29, 2.39, 2.41]}, "guest_off_its_site_Å": 0.49, "largest_move_of_a_host_atom_Å": 0.99, "the_cell's_moment_μB": 0, "highest_filled_orbital": {"eV": -0.12, "percent_on_the_guest": 2}, "lowest_empty_orbital": {"eV": 1.73, "percent_on_the_guest": 15}}, "0": {"is_settled": false, "no_atom_moved_in_this_functional": true, "nearest_atoms_Å": {"Zn": [2.22, 2.22, 2.22, 2.24]}, "guest_off_its_site_Å": 0.04, "largest_move_of_a_host_atom_Å": 0.3, "the_cell's_moment_μB": 0, "highest_filled_orbital": {"eV": -0.01, "percent_on_the_guest": 9}, "lowest_empty_orbital": {"eV": 2.22, "percent_on_the_guest": 2}}}}, "HSE06": {"moments_and_shares": "Hirshfeld's and Voronoi's, in our DFT code", "nearest_atoms_of_the_replaced_atom_Å": {"Zn": [1.97, 1.97, 1.97, 1.98]}, "by_charge": {"+2": {"is_settled": false, "nearest_atoms_Å": {"O": [1.7], "Zn": [2.28, 2.37, 2.38]}, "guest_off_its_site_Å": 0.48, "largest_move_of_a_host_atom_Å": 1.06, "the_cell's_moment_μB": 0, "highest_filled_orbital": {"eV": -0.06, "percent_on_the_guest": 19}, "lowest_empty_orbital": {"eV": 3.14, "percent_on_the_guest": 10}}, "0": {"is_settled": false, "nearest_atoms_Å": {"Zn": [2.23, 2.23, 2.23, 2.26]}, "guest_off_its_site_Å": 0.04, "largest_move_of_a_host_atom_Å": 0.32, "the_cell's_moment_μB": 0, "highest_filled_orbital": {"eV": 0.1, "percent_on_the_guest": 25}, "lowest_empty_orbital": {"eV": 3.5, "percent_on_the_guest": 1}}}}, "DD-RSH-CAM": {"moments_and_shares": "Hirshfeld's and Voronoi's, in our DFT code", "nearest_atoms_of_the_replaced_atom_Å": {"Zn": [1.97, 1.97, 1.97, 1.98]}, "by_charge": {"+2": {"is_settled": false, "nearest_atoms_Å": {"O": [1.68], "Zn": [2.28, 2.39, 2.4]}, "guest_off_its_site_Å": 0.48, "largest_move_of_a_host_atom_Å": 1.08, "the_cell's_moment_μB": 0, "highest_filled_orbital": {"eV": 0.21, "percent_on_the_guest": 39}, "lowest_empty_orbital": {"eV": 4.56, "percent_on_the_guest": 8}}, "0": {"is_settled": false, "nearest_atoms_Å": {"Zn": [2.24, 2.24, 2.24, 2.28]}, "guest_off_its_site_Å": 0.04, "largest_move_of_a_host_atom_Å": 0.34, "the_cell's_moment_μB": 0, "highest_filled_orbital": {"eV": 0.3, "percent_on_the_guest": 37}, "lowest_empty_orbital": {"eV": 4.91, "percent_on_the_guest": 1}}}}}, "structure": {"host": {"relaxed_in": "r²SCAN", "relaxed_by": "our DFT code", "cell": {"a": 3.235, "c": 5.212}, "sites": [["Zn", "2b", "1/3", "2/3", 0], ["O", "2b", "1/3", "2/3", 0.3796]], "starting_structure": "a measured one from the Crystallography Open Database"}, "defect_in_r²SCAN": {"supercell_vectors_Å": [[9.706, 0.0, 0.0], [4.853, 8.406, 0.0], [0.0, 0.0, 10.423]], "the_16_nearest_atoms_from_the_guest_by_charge_Å": {"+2, not settled": [["O", 0.88, -0.46, -1.44], ["Zn", 1.65, -0.93, 1.28], ["Zn", -0.21, 2.2, 0.9], ["Zn", -2.03, -0.9, 0.93], ["Zn", -0.74, 0.47, -2.32], ["O", 1.4, -2.67, 0.44], ["O", 3.03, 0.18, 0.45], ["Zn", 1.23, -2.58, -1.5], ["Zn", 2.88, 0.3, -1.5], ["O", -1.89, -2.69, 0.29], ["O", -2.12, -0.77, -2.42], ["O", 1.41, 3.02, 0.29], ["O", -0.36, 2.29, -2.42], ["O", -3.48, 0.19, 0.29], ["O", -1.9, -0.73, 2.87], ["O", -1.87, 2.97, 0.29]], "0, not settled": [["Zn", 1.81, -1.03, 0.77], ["Zn", 0.0, 2.08, 0.77], ["Zn", -1.81, -1.04, 0.77], ["Zn", 0.02, 0.02, -2.24], ["Zn", 0.02, 0.02, 3.22], ["O", -1.64, -0.94, -2.67], ["O", 1.64, -2.84, 0.03], ["O", -1.64, -2.84, 0.03], ["O", -3.28, 0.01, 0.03], ["O", 1.68, -0.94, -2.66], ["O", -1.64, 2.85, 0.03], ["O", 3.29, 0.01, 0.03], ["O", 1.64, 2.85, 0.03], ["O", 0.02, 1.93, -2.67], ["O", -1.64, -0.93, 2.72], ["O", 1.68, -0.93, 2.72]]}}}, "notes": {"on all the methods": ["Charges from +2 to −2 were calculated, in a supercell of 72 atoms whose images lie 9.7 Å apart. There, at one mean-value k-point, away from Γ, VASP relaxed 22 defect structures with PBEsol, and then, with r²SCAN, the best at each charge that the defect held. A relaxation stops, often at its first step in the second functional, once it is predicted to gain under 4 meV more in the first or 8 meV in the second (16 after its first step), and that gain is counted. One that runs out of steps may have up to 50 meV left. The size correction (after Kumagai and Oba) uses a static permittivity of 8.8 to 9.7 by axis.", "An electron that might trap itself beside it wasn't sought.", "Only the nearest neighbours are listed, so longer bonds may be left out.", "Every value leaves out spin–orbit coupling, which in r²SCAN narrows the host's gap by 0.02 eV (2%).", "The host was relaxed with its symmetry kept. On a coarser k-mesh that both codes took, VASP's gap with the supercell's PAW files differs from our DFT code's in HSE06 by −0.058 eV (−2.3%), and in DD-RSH-CAM by −0.083 eV (−2.1%). The conduction-band bottom is set by our DFT code's gap, so depths below it from VASP's cells would change by as much against VASP's own.", "DD-RSH-CAM's share of exact exchange comes from the electronic permittivity in r²SCAN, and wasn't made self-consistent. Fitted to the screening in the random-phase approximation on r²SCAN's bands, its inverse range is 1.40 Å⁻¹.", "The search can miss a lower structure. In the quickest 59 settled defects of a random sample, twelve further random starting structures at each charge that they held lowered the least energy at some Fermi level by over 0.1 eV in 8, in r²SCAN's first supercell, and by up to 1.3 eV (26% of that gap). This record's search had no such random structures.", "To scale any error here, 0.1 eV is 3.9% of this crystal's gap in HSE06. The tests and other runs of ours that the methods' notes cite mostly used earlier builds of the programs."], "on r²SCAN": ["The band edges are HSE06's, by our DFT code, 2.5 eV apart, with the top placed by VASP. Aligned by the mean electrostatic potential, HSE06's valence-band top lies 0.92 eV below r²SCAN's, and its conduction-band bottom 0.40 eV above r²SCAN's, whose gap is 1.23 eV with the supercell's settings. Unless it is said below, a deep level stays put while those edges move, so its depth changes by that edge's shift.", "The defect's levels aren't settled, since the search for a trapped hole found, as its lowest, one that has at most a quarter of its orbital on any one atom, and whose depth this method can't give.", "What follows is what came out all the same, and none of it is settled. As the Fermi level rises through the gap, the defect's charge goes from +2 to 0. (+2/0) lies 0.09 eV above the valence-band top and 2.46 eV below the conduction-band bottom. It takes more than one electron at once, and there the charge +1 lies at most 0.09 eV higher (which is what a free hole adds to the charge of 0), so the size of any negative U isn't known.", "At a charge of 0, it has 4 Zn at 2.22 Å, where O had 4 Zn at 1.97 Å. At a charge of +2, it has 1 O at 1.75 Å, where O had 4 Zn at 1.97 Å (of which 4 Zn are now 2.29 to 2.48 Å away), and lies 0.5 Å off the site, and one O atom has moved 1.0 Å towards the defect's site.", "Formation energy, not settled: 0.98 eV with the Fermi level in mid-gap (0.80 eV at the valence-band top and 0.98 eV at the conduction-band bottom), under the conditions of growth that favour the defect most, with chemical potentials, counted from the elements at 0 K, of −1.97 eV for S and −3.28 eV for O, in equilibrium with solid ZnS from the Materials Project.", "That near the valence-band top, and at so high a charge, (+2/0) may not lie in the gap at all, given the error of the correction for the cell's size. (+2/0) lies inside r²SCAN's own valence band, and is in the gap only if it really stays put while that edge moves to HSE06's.", "These further numbers aren't settled. At a charge of +1 the search for a trapped hole found one that is bound by 0.26 eV, but only 16% of it lies on its leading atom. The distortion that traps the hole costs 0.28 eV, so that its light would peak at 2.01 eV.", "The chemical potentials rest on energies at 0 K in r²SCAN, by our DFT code, of the elements, the host and any competing phases, each relaxed within its symmetry and searched for lower magnetic states in small cells. Those phases were picked from lists of known and predicted crystals by earlier calculations and learned potentials' estimates, so one may have been missed. Unmeasured cells that seem to be only the host with a little of the guest weren't counted.", "The formation energy depends only on the difference between the two chemical potentials, and other pairs may give the same."], "on HSE06": ["The defect's levels aren't settled, since the search for a trapped hole found, as its lowest, one that has at most a quarter of its orbital on any one atom, and whose depth this method can't give. What follows is what came out all the same, and none of it is settled.", "Our DFT code then relaxed the perfect cell and three of the defect's structures in HSE06, on the same lattice. The perfect cell's atoms moved by up to 0.01 Å, which gained 0.00 eV, and the defect's structures were given the same moves beforehand. The valence-band top and the gap of 2.54 eV are HSE06's by our DFT code for the crystal's own cell, whose atoms were relaxed likewise, but on a k-mesh and with its symmetry kept. That hardly changed the gap.", "At each structure's end our DFT code searched for a lower electronic state, with the net spin free. The atoms were held in that search, so it can miss a state that is lower only once they have moved. For the states that count it found none more than 0.03 eV lower.", "As the Fermi level rises through the gap, the defect's charge goes from +2 to 0. (+2/0) lies 0.17 eV above the valence-band top and 2.37 eV below the conduction-band bottom. It takes more than one electron at once, but there the charge +1 lies 0.07 eV higher, so near that a negative U isn't shown.", "Counting from the valence-band top, the study from r²SCAN's energies, in the same gap, has (+2/0) at 0.09 eV.", "At a charge of 0, it has 4 Zn at 2.23 to 2.26 Å, where O had 4 Zn at 1.97 Å. At a charge of +2, it has 1 O at 1.70 Å, where O had 4 Zn at 1.97 Å (of which 4 Zn are now 2.28 to 2.58 Å away), and lies 0.5 Å off the site, and one O atom has moved 1.1 Å towards the defect's site.", "The defect's own relaxation in HSE06 gained 0.07 eV at +2, 0.09 eV at +1 and 0.01 eV at 0.", "At a charge of +2 the defect can capture an electron from the conduction-band bottom, which frees 2.31 eV. Its luminescence isn't settled, since its levels aren't, so these numbers are only for information. The atoms then move, by 9.7 amu^½ Å in mass-weighted distance, and give 2.46 eV to phonons, which is more than that, so it gives off no light. Of that relaxation, 0.19 eV is the correction for the cell's size, mostly for the ions' polarisation beyond it. The motion and its forces are only those within the cell. By the forces that set off that motion, the phonons' mean energy is 12 meV, and so the Huang–Rhys factor is 198. The two states' parabolas cross 0.00 eV up, which is the classical barrier to capture without light. Any error in HSE06's gap passes into these energies. This capture is at the level (+2/+1), 0.24 eV above the valence-band top and 2.31 eV below the conduction-band bottom. That isn't among the levels above, since the state at a charge of +1 misses being stable by 0.07 eV where it comes nearest. In that state, with one unpaired electron and 36% of the atoms' spin on one S, it has 4 Zn at 2.29 Å, where O had 4 Zn at 1.97 Å.", "That near the valence-band top, and at so high a charge, (+2/0) may not lie in the gap at all, given the error of the correction for the cell's size."], "on DD-RSH-CAM": ["The defect's levels aren't settled, since the search for a trapped hole found, as its lowest, one that has at most a quarter of its orbital on any one atom, and whose depth this method can't give. What follows is what came out all the same, and none of it is settled.", "Our DFT code then relaxed the perfect cell and three of the defect's structures in DD-RSH-CAM, on the same lattice. The perfect cell's atoms moved by up to 0.01 Å, which gained 0.01 eV, and the defect's structures were given the same moves beforehand. The valence-band top and the gap of 3.94 eV are DD-RSH-CAM's by our DFT code for the crystal's own cell, whose atoms were relaxed likewise, but on a k-mesh and with its symmetry kept. That hardly changed the gap. DD-RSH-CAM's share of exact exchange falls from 100% at short range to 23% at long range, which is the inverse of the crystal's electronic permittivity, and is half way between at 0.3 Å.", "At each structure's end our DFT code searched for a lower electronic state, with the net spin free. The atoms were held in that search, so it can miss a state that is lower only once they have moved. For the states that count it found none more than 0.03 eV lower.", "As the Fermi level rises through the gap, the defect's charge goes from +2 to 0. (+2/0) lies 1.20 eV above the valence-band top and 2.75 eV below the conduction-band bottom. It takes more than one electron at once (negative U), and there the charge +1 lies 0.36 eV higher.", "Counting from the valence-band top, the study from r²SCAN's energies, in HSE06's gap of 2.5 eV, has (+2/0) at 0.09 eV. That puts (+2/0) 2.46 eV below HSE06's conduction-band bottom.", "At a charge of 0, it has 4 Zn at 2.24 to 2.28 Å, where O had 4 Zn at 1.97 Å. At a charge of +2, it has 1 O at 1.68 Å, where O had 4 Zn at 1.97 Å (of which 4 Zn are now 2.28 to 2.63 Å away), and lies 0.5 Å off the site, and one O atom has moved 1.1 Å towards the defect's site.", "The defect's own relaxation in DD-RSH-CAM gained 0.16 eV at +2, 0.30 eV at +1 and 0.03 eV at 0.", "At a charge of +2 the defect can capture an electron from the conduction-band bottom, which frees 2.39 eV. Its luminescence isn't settled, since a carrier has a wide orbital, which in so small a cell gains too much by exchange with itself, so these numbers are only for information. The atoms then move, by 9.7 amu^½ Å in mass-weighted distance, and give 2.26 eV to phonons, so the emission peaks at 0.13 eV. Of that relaxation, 0.17 eV is the correction for the cell's size, mostly for the ions' polarisation beyond it. The motion and its forces are only those within the cell. By the forces that set off that motion, the phonons' mean energy is 10 meV, and so the Huang–Rhys factor is 225. That makes the band 0.35 eV wide at half its height in the cold, and 0.81 eV at 300 K. The two states' parabolas cross 0.00 eV up, which is the classical barrier to capture without light. Any error in DD-RSH-CAM's gap passes into these energies. This capture is at the level (+2/+1), 1.55 eV above the valence-band top and 2.39 eV below the conduction-band bottom. That isn't among the levels above, since the state at a charge of +1 misses being stable by 0.36 eV where it comes nearest. In that state, with one unpaired electron and 52% of the atoms' spin on one S, it has 4 Zn at 2.30 to 2.39 Å, where O had 4 Zn at 1.97 Å."]}, "run_times": ["HSE06 single point, with a search for lower states, in our DFT code (72 atoms): 217 s on 8 vCPUs (AMD EPYC).", "HSE06 relaxation, with a search for lower states, in our DFT code (72 atoms): 137 s on 8 vCPUs (AMD EPYC).", "HSE06 band edges of the host in our DFT code (4 atoms): 7 s on 16 vCPUs (AMD EPYC).", "HSE06 relaxation of the host's own cell in our DFT code (4 atoms): 24 s on 8 vCPUs (Intel Xeon).", "HSE06 band edges of the host in our DFT code (4 atoms): 31 s on 8 vCPUs (Intel Xeon).", "HSE06 relaxation, with a search for lower states, in our DFT code, 2 runs (72 atoms): 16 to 17 s each on one H100.", "HSE06 relaxation, with a search for lower states, in our DFT code (72 atoms): 21 s on one H200.", "DD-RSH-CAM single point, with a search for lower states, in our DFT code (72 atoms): 311 s on 8 vCPUs (AMD EPYC).", "DD-RSH-CAM relaxation, with a search for lower states, in our DFT code (72 atoms): 222 s on 8 vCPUs (AMD EPYC).", "DD-RSH-CAM band edges of the host in our DFT code (4 atoms): 9 s on 16 vCPUs (AMD EPYC).", "DD-RSH-CAM relaxation of the host's own cell in our DFT code (4 atoms): 46 s on 8 vCPUs (Intel Xeon).", "DD-RSH-CAM band edges of the host in our DFT code (4 atoms): 44 s on 8 vCPUs (Intel Xeon).", "DD-RSH-CAM relaxation, with a search for lower states, in our DFT code, 2 runs (72 atoms): 23 to 26 s each on one H100.", "DD-RSH-CAM relaxation, with a search for lower states, in our DFT code (72 atoms): 44 s on one H200.", "HSE06 single point, with a search for lower states, in our DFT code (72 atoms): 15 s on one H100.", "DD-RSH-CAM single point, with a search for lower states, in our DFT code (72 atoms): 25 s on one H100."]}